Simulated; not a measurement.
{"material": "amorphous Al₈₇Mg₁₃ oxide", "nominal_atomic_percent": {"Al": 35.73, "Mg": 5.34, "O": 58.93}, "how_its_cells_were_made": "The learned potential PET-MAD-S 1.6 cooled 6 melts of about 101 atoms (starting temperature 3100 to 3500 K) at 68 to 77 K/ps, with its pressure corrected to DFT's, to 45% of their starting temperature, and then to 300 K in a few ps. VASP, in r²SCAN+rVV10 without spin, then relaxed each glass's atoms and volume at 0 K. Springs kept the hot anions from pairing. So fast a quench leaves more disorder than a real glass has, and the composition may really crystallise or unmix.", "cell": "Number 4 of 6. One cell's values scatter about the glass's.", "atoms_in_the_cell": {"Al": 36, "Mg": 5, "O": 59}, "structure": {"method": "A learned potential's quench, last relaxed in r²SCAN+rVV10 by our DFT code.", "cubic_cell_side_angstrom": 10.261, "positions_angstrom": {"Al": [[2.48, 4.63, 3.22], [4.56, 8.28, 0.39], [6.75, 7.52, 4.06], [1.36, 9.05, 5.66], [1.34, 2.65, 9.98], [3.74, 2.29, 1.29], [8.99, 2.38, 3.02], [7.87, 6.6, 7.1], [9.57, 4.04, 0.39], [0.91, 0.96, 7.34], [3.53, 7.09, 5.84], [3.38, 9.68, 7.85], [0.3, 3.37, 5.2], [5.37, 3.94, 0.24], [0.34, 7.88, 1.05], [0.46, 6.23, 6.28], [1.17, 0.08, 2.91], [8.47, 1.87, 9.27], [3.74, 7.02, 3.05], [7.3, 10.19, 4.04], [7.35, 5.42, 9.74], [5.91, 1.53, 6.43], [2.57, 5.55, 0.13], [8.62, 0.03, 6.97], [9.7, 7.85, 3.82], [6.31, 5.08, 2.67], [4.51, 4.44, 5.57], [6.44, 1.53, 1.41], [6.85, 3.65, 7.87], [2.18, 3.9, 7.41], [2.16, 10.09, 0.01], [9.51, 5.28, 3.27], [7.61, 8.51, 9.53], [10.0, 6.85, 9.2], [4.21, 9.7, 3.37], [5.07, 2.53, 3.49]], "Mg": [[5.91, 8.9, 6.72], [2.89, 1.57, 5.2], [5.88, 0.54, 9.21], [4.42, 6.14, 8.34], [7.34, 4.28, 5.19]], "O": [[4.74, 5.9, 6.45], [3.22, 3.39, 6.09], [9.46, 1.25, 7.92], [7.22, 6.91, 8.74], [5.61, 4.15, 4.15], [1.11, 4.29, 0.33], [3.95, 8.53, 2.01], [2.66, 5.95, 2.05], [5.18, 2.08, 0.07], [3.31, 5.6, 4.47], [3.76, 9.59, 9.71], [2.32, 1.49, 0.64], [6.98, 1.87, 7.99], [7.51, 9.37, 8.0], [7.96, 3.64, 9.49], [0.04, 1.34, 2.94], [7.38, 0.47, 5.73], [0.96, 1.9, 5.76], [7.02, 7.48, 5.84], [7.72, 5.69, 3.62], [9.02, 3.93, 2.08], [1.63, 10.09, 8.62], [2.47, 10.23, 6.37], [6.4, 5.36, 0.93], [6.17, 8.89, 0.11], [9.91, 2.31, 0.0], [9.28, 8.26, 10.1], [8.9, 3.27, 4.6], [5.78, 4.64, 8.9], [1.7, 2.44, 8.28], [9.09, 5.66, 10.1], [1.19, 9.4, 1.34], [3.39, 3.08, 2.98], [3.55, 8.19, 4.44], [7.83, 4.88, 6.97], [2.73, 0.4, 3.57], [4.12, 8.13, 7.29], [5.85, 9.22, 4.03], [5.5, 6.63, 3.14], [3.65, 3.98, 0.54], [4.95, 1.47, 4.89], [4.03, 6.72, 10.13], [8.18, 8.66, 3.67], [10.14, 9.63, 6.43], [0.74, 8.97, 3.99], [1.24, 6.96, 10.09], [9.62, 6.86, 7.51], [9.78, 6.43, 4.83], [0.73, 4.53, 6.51], [2.67, 5.16, 8.49], [1.76, 7.38, 6.2], [7.53, 0.93, 0.18], [5.88, 3.34, 6.4], [7.51, 1.32, 2.95], [9.98, 6.89, 2.36], [6.05, 3.26, 2.01], [0.82, 4.34, 3.74], [4.95, 0.34, 7.43], [4.89, 1.03, 2.3]]}}, "density": {"method": "The volume that VASP's r²SCAN+rVV10 gave after the learned potential's quench.", "known_error": "It was 4% from the measured density (root mean square) in 45 oxide glasses and dense films.", "g_per_cm3": 3.13}, "thermal_conductivity": {"method": "Calculated by the harmonic theory of Allen and Feldman, in r²SCAN+rVV10 without spin, by our plane-wave PAW DFT code. That relaxed the cell's atoms again at its volume, to 0.003 eV/Å, and found its force constants by perturbation theory, at 500 eV and Γ. They were interpolated to 4×4×4 wavevectors, with the long-ranged forces of the Born charges. A mode's diffusivity sums its couplings to the others by the heat flux, and we gave that sum's delta function a Gaussian's standard deviation of 1.5 meV, which is four spacings of the lower half of the modes. The modes have Bose–Einstein statistics, and the structure is frozen at every temperature. Anharmonicity, the long free paths of sound waves, any electrons' heat and a film's interfaces are left out.", "known_error": "It usually reads low, and it failed its check on films. For about 55 bulk oxide glasses at room temperature, it gave a median 0.8 of the measured value, and 0.65 to 1.1 for eight in ten. About a quarter of those were measured as diffusivities, which we multiplied by our own heat capacities. For 19 oxide and nitride films the median was 0.8 too, but that range was 0.5 to 1.6, and it predicted the changes between one laboratory's films no better than assuming none. In–Zn and In–Ga–Zn oxides read 0.45 to 0.75, and no oxide of Hf or Zr could be checked. Other temperatures are nearly unchecked, and the cold values can be much lower still, as Si₃N₄'s was at 100 K.", "cautions": ["Some of these results are doubtful; see the notes after them."], "at_300_k_w_per_m_k": 1.55, "along_x_y_and_z_at_300_k_w_per_m_k": [1.54, 1.54, 1.59], "by_temperature_w_per_m_k": {"100 K": 0.592, "150 K": 0.946, "200 K": 1.21, "250 K": 1.41, "300 K": 1.55, "400 K": 1.74, "500 K": 1.84, "600 K": 1.91}, "notes_on_the_results": {"cautions": ["In this cell, halving or doubling the Gaussian changes the value at 100 K by 15%."]}}, "dielectric_response": {"method": "Perturbation theory in r²SCAN+rVV10 by our DFT code, on a shifted 2×2×2 mesh, with the ions' part from the harmonic modes at Γ. One soft mode can dominate that part in a cell.", "known_error": "These weren't themselves checked against measurements. In 356 oxide cells both constants were a median 2% above those of a method in VASP, whose static constant erred by about 25% against measured oxides. That one was 1.6 to 1.8 times too high for five of nine films with much La or Zr, and only 0.4 to 0.6 of the four highest measured constants, those of Nb₂O₅, SrTa₂O₆, LaLuO₃ and a bismuth borate.", "electronic_dielectric_constant": 2.79, "static_dielectric_constant": 7.98, "mean_born_charges_e": {"Al": 2.73, "Mg": 2.01, "O": -1.84}}, "run_times": ["r²SCAN+rVV10 relaxation, perturbation theory with a field and Allen–Feldman sums in our DFT code (100 atoms): 413 s on 16 vCPUs (AMD EPYC)."]}